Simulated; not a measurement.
{"formula": "V2O3(OH)2", "space_group": "C2/m", "property": "band gap and magnetic moments under pressure", "method": {"name": "r²SCAN+U+rVV10 (U = 1 eV on V), from cells of slightly less and more volume with the shape and atoms relaxed, at 0 K", "program": "dft", "known_error": "In our tests of r²SCAN on nine mostly stiff crystals without moments, the gap's dE/d ln V was on average 1.0 eV from the measured one and its dE/dP 7 meV per GPa, though a soft crystal's error per GPa can be many times that, and those tests say nothing of a magnet's slopes."}, "notes": ["Its molecules, chains or layers are only weakly bound to one another, so the modulus, and any slope per GPa, is rough.", "The remaining notes are on the crystal's structure and ground state.", "r²SCAN+U+rVV10 can choose the wrong magnetic order, or give one to a crystal that really has none.", "A U can give moments to a compound with one d electron that really has none, as it does the metal SrVO₃, and VO₂, whose ions really pair."], "caution": "The crystal's structure or ground state is in some doubt; see the notes after the results.", "structure": {"cell": {"a": 11.591, "b": 2.995, "c": 4.919, "beta": 92.39}, "sites": [["V", "4i", 0.1441, 0, 0.8905], ["O", "2a", 0, 0, 0], ["O", "4i", 0.3116, 0, 0.8629], ["O", "4i", 0.3698, 0, 0.3604], ["H", "4i", 0.3558, 0, 0.5601]], "relaxed_in": "r²SCAN+U+rVV10 (U = 1 eV on V)", "starting_structure": "a calculated one from the Materials Project"}, "values": {"gap_slope_with_pressure_meV_per_GPa": -22.5, "gap_slope_with_log_volume_eV": 1.48, "least_direct_gap_slope_with_log_volume_eV": 1.07, "log_moment_slope_with_log_volume": 0.16, "hydrostatic_bulk_modulus_GPa": 65.6}, "ground_state": {"method": "r²SCAN+U+rVV10", "program": "dft", "energy_above_hull_meV_per_atom": 46, "band_gap_eV": 0.81, "magnetic_order": "ferromagnetic", "kind_of_order_is_decided_in_this_method": false}, "notes_on_the_results": {"notes": ["With 2% less and more volume (steps of 0.02 in ln V), and the shape and atoms relaxed, in the same magnetic order, the pressure changes by +1.37 and −1.25 GPa, which is a bulk modulus of 65.6 GPa. Each 1% of volume changes a by 0.17%, b by 0.17% and c by 0.61%, and the angles too.", "The r²SCAN+U+rVV10 gap changes by −30 meV when squeezed and by +29 meV when stretched, so dE/d ln V is 1.48 eV and dE/dP is −22.5 meV per GPa.", "The least direct gap changes by −21 meV when squeezed and by +22 meV when stretched, so its dE/d ln V is 1.07 eV and its dE/dP is −16.4 meV per GPa.", "The integral of the spin density's size, which is 0.27 μB per atom, changes by −0.31% when squeezed and by +0.34% when stretched, so d ln m/d ln V is 0.16. The net moment doesn't change.", "The remaining notes are on the crystal's structure and ground state.", "The magnetic order is undecided, since the lowest states are too close to rank with confidence.", "The gap depends on the order: in r²SCAN+U+rVV10 and on the same k-points, another state, with opposed spins and no net moment, has a gap that is 0.11 eV wider."]}, "run_times": {"this_property": ["r²SCAN+U+rVV10 relaxation in a fixed cell, 9 runs (9 atoms, 480 k-points, spin-polarised): from 8 s (1 step) to 28 s (6 steps) on 16 vCPUs (AMD EPYC), summing to 3.0 min.", "r²SCAN+U+rVV10 single point with band energies, 3 runs (9 atoms, 480 k-points, spin-polarised): from 10 s (bands at 93 k-points) to 12 s (bands at 90 k-points) on 16 vCPUs (AMD EPYC), summing to 32 s.", "Together these used 57 vCPU-minutes."]}}